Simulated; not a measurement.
{"formula": "Bi5O7F", "space_group": "P-1", "property": "one free layer's structure and bands, and the energy to peel it off the crystal", "method": {"name": "r²SCAN+rVV10, with HSE06 for the gap that is marked so", "program": "dft", "known_error": "In our tests its exfoliation energies lay within the wide scatter of measurements for three crystals and 35% under the one measurement for a fourth, the gaps of 11 monolayers were on average a fifth narrower than tunnelling spectra give on a substrate (which itself narrows them), and the ionisation energies of three dichalcogenides were within 0.15 eV of the usual values on a substrate, so that with the narrow gaps their affinities came out 0.4 to 0.6 eV too large, while wide-gap BN's ionisation energy was 1.5 eV too small. Those tests were all without HSE06."}, "notes": ["Here k is in the reciprocal vectors of the layer's cell.", "The layer's other figures leave out spin–orbit coupling.", "The layer was relaxed with about 14 Å of vacuum between its images, keeping its symmetry, and wasn't tested for distortions or unstable vibrations. Its cell is converged to about 0.3% by its stress, with any steps made between relaxations in fixed cells.", "The space group and the ground state are the bulk crystal's, as are the sizes of the errors in the later notes, though their warnings about the method hold for the layer too.", "The remaining notes are on the crystal's structure and ground state.", "Without spin–orbit coupling, a wide gap in r²SCAN+rVV10 of an oxide of Bi is typically within about 10% of the measured edge of absorption.", "With spin–orbit coupling a gap in r²SCAN+rVV10 is usually too narrow, so it needn't be nearer the real one than the gap without."], "caution": "Some of these results are doubtful; see the notes after them.", "structure": {"free_layer": {"layer_group_in_its_standard_setting": "p-1", "cell": {"a": 4.214, "b": 12.26, "gamma": 93.24}, "columns": ["element", "x", "y", "height_Å"], "atoms": [["Bi", 0.7156, 0.2144, -3.541], ["Bi", 0.2414, 0.5295, -2.961], ["Bi", 0.7774, 0.7623, -2.251], ["Bi", 0.2199, 0.103, -0.993], ["Bi", 0.7743, 0.3679, -0.526], ["Bi", 0.2257, 0.6321, 0.526], ["Bi", 0.7801, 0.897, 0.993], ["Bi", 0.2226, 0.2377, 2.251], ["Bi", 0.7586, 0.4705, 2.961], ["Bi", 0.2844, 0.7856, 3.541], ["O", 0.1999, 0.1658, -3.037], ["O", 0.7648, 0.3709, -2.808], ["O", 0.7623, 0.594, -2.758], ["O", 0.2813, 0.6975, -2.104], ["O", 0.6939, 0.1691, -1.476], ["O", 0.2263, 0.4717, -0.993], ["O", 0.8072, 0.7427, -0.137], ["O", 0.1928, 0.2573, 0.137], ["O", 0.7737, 0.5283, 0.993], ["O", 0.3061, 0.8309, 1.476], ["O", 0.7187, 0.3025, 2.104], ["O", 0.2377, 0.406, 2.758], ["O", 0.2352, 0.6291, 2.808], ["O", 0.8001, 0.8342, 3.037], ["F", 0.5094, 0.9258, -1.196], ["F", 0.4906, 0.0742, 1.196]], "relaxed_in": "r²SCAN+rVV10"}, "bulk_crystal": {"cell": {"a": 4.218, "b": 8.771, "c": 12.374, "alpha": 75.15, "beta": 87.28, "gamma": 86.99}, "sites": [["Bi", "2i", 0.2188, 0.0691, 0.3578], ["Bi", "2i", 0.2693, 0.6649, 0.5273], ["Bi", "2i", 0.2037, 0.2508, 0.7189], ["Bi", "2i", 0.243, 0.4358, 0.1441], ["Bi", "2i", 0.2326, 0.8646, 0.9212], ["O", "2i", 0.1817, 0.3316, 0.3161], ["O", "2i", 0.1889, 0.0014, 0.748], ["O", "2i", 0.2446, 0.8932, 0.5504], ["O", "2i", 0.2097, 0.2872, 0.5406], ["O", "2i", 0.2289, 0.6165, 0.9056], ["O", "2i", 0.3028, 0.7564, 0.3419], ["O", "2i", 0.2934, 0.1953, 0.1335], ["F", "2i", 0.5387, 0.8685, 0.0971]], "relaxed_in": "r²SCAN+rVV10", "starting_structure": "a calculated one from the Alexandria database"}}, "values": {"exfoliation_energy_meV_per_Å2": 23.2, "exfoliation_energy_meV_per_atom": 47, "layer_band_gap_eV": 3.26, "layer_gap_is_direct": false, "layer_least_direct_gap_eV": 3.37, "layer_valence_top_at": "a point near k = (0.36, 0.25)", "layer_conduction_bottom_at": "k = (0, 0.5)", "layer_band_gap_hse06_eV": 3.91, "layer_band_gap_with_spin_orbit_eV": 3.04, "layer_ionisation_energy_eV": 4.79, "layer_electron_affinity_eV": 1.52, "layer_magnetic_order": "none", "layer_thickness_between_outermost_nuclei_Å": 7.08, "layer_strain_when_freed_percent": {"least": -1.1, "greatest": 0.1}, "layer_spacing_in_the_crystal_Å": 8.47, "shortest_contact_between_layers_Å": 2.97}, "ground_state": {"method": "r²SCAN+rVV10", "program": "dft", "energy_above_hull_meV_per_atom": 47, "magnetic_order": "none"}, "notes_on_the_results": {"notes": ["Where the edges lie is less sure than the gap, since other valleys may come close.", "In HSE06, by the DFT code, at the same positions and without spin–orbit coupling, the layer's gap is 3.91 eV, direct or nearly so. The crystal's gap in HSE06 is 3.67 eV.", "In the DFT code's r²SCAN+rVV10, the layer's gap is 3.04 eV with spin–orbit coupling and 3.26 eV without.", "The shortest contact between the crystal's layers is Bi–O, which may be partly a chemical bond, unlike those in the van der Waals crystals of our tests.", "The remaining notes are on the crystal's structure and ground state.", "The crystal's relaxation moved far from the starting structure."]}, "run_times": {"this_property": ["r²SCAN+rVV10 single point, 16 runs (26 atoms): from 8 s (8 k-points, cell with vacuum) to 16 s (48 k-points) on 16 vCPUs (AMD EPYC), summing to 3.3 min.", "r²SCAN+rVV10 relaxation in a fixed cell, 5 runs (26 atoms, 12 k-points, cell with vacuum): from 23 s (7 steps) to 30 s (8 steps) on 16 vCPUs (AMD EPYC), summing to 2.2 min.", "r²SCAN+rVV10 single point with band energies, 4 runs (26 atoms, cell with vacuum): from 24 s (10 k-points, bands at 30 k-points) to 44 s (10 k-points, bands at 45 k-points) on 16 vCPUs (AMD EPYC), summing to 2.2 min.", "HSE06 single point with band energies, 2 runs (26 atoms): 45 s (24 k-points, bands at 7 k-points) and 46 s (6 k-points, bands at 4 k-points, cell with vacuum) on 32 vCPUs (AMD EPYC).", "r²SCAN+rVV10+SOC single point with band energies, 2 runs (26 atoms, 8 k-points, cell with vacuum): 35 s (bands at 13 k-points) and 36 s (with a search for the band edges over many further k-points) on 16 vCPUs (AMD EPYC).", "Together these used 3.2 vCPU-hours."]}}